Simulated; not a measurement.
{"formula": "Mg2Au6Al", "space_group": "P4_2/mnm", "property": "electric field gradients and quadrupole couplings", "method": {"name": "r²SCAN", "program": "dft", "known_error": "These runs use's own PAW data, which differ from the ground state's."}, "notes": ["The gradients are for atoms at rest. Vzz is the tensor's principal value of largest size. A coupling is the size of eQVzz/h, for the isotope's tabulated quadrupole moment Q (Stone, IAEA, INDC(NDS)-0833, 2021). A site's number counts its element's sites in the structure's order.", "Spin–orbit coupling is left out, which can move the gradients at and beside Au. In our tests it moved some heavy elements' by next to nothing, and Bi's in Bi₂Se₃ by over half."], "caution": "Some of these results are doubtful; see the notes after them.", "structure": {"cell": {"a": 8.381, "c": 4.35}, "sites": [["Mg", "4f", 0.2976, 0.2976, 0], ["Au", "4g", 0.3746, 0.6254, 0], ["Au", "8i", 0.0296, 0.676, 0], ["Al", "2a", 0, 0, 0]], "relaxed_in": "r²SCAN", "starting_structure": "a calculated one from the Alexandria database"}, "values": {"sites": {"Mg": {"Vzz_1e21_V_per_m2": 0.16, "asymmetry": 0.87, "isotope": "25Mg", "quadrupole_coupling_size_MHz": 0.777, "highest_NQR_line_MHz": 0.21}, "Au1": {"Vzz_1e21_V_per_m2": -4.57, "asymmetry": 0.02, "Vzz_axis": "at right angles to c", "isotope": "197Au", "quadrupole_coupling_size_MHz": 60.4, "highest_NQR_line_MHz": 30.2}, "Au2": {"Vzz_1e21_V_per_m2": 5.88, "asymmetry": 0.61, "Vzz_axis": "at right angles to c", "isotope": "197Au", "quadrupole_coupling_size_MHz": 77.7, "highest_NQR_line_MHz": 41.2}, "Al": {"Vzz_1e21_V_per_m2": 1.02, "asymmetry": 0.93, "isotope": "27Al", "quadrupole_coupling_size_MHz": 3.6, "highest_NQR_line_MHz": 0.963}}}, "ground_state": {"method": "r²SCAN", "program": "dft", "energy_above_hull_meV_per_atom": 0, "magnetic_order": "none"}, "notes_on_the_results": {"notes": ["At Au1, a coarser mesh of k-points changes the gradient by 6%.", "At Au2, a coarser mesh of k-points changes the gradient by 8%.", "By Löwdin's projections in the DFT code, Au1's d orbitals hold 9.73 electrons, and dxy + dx²−y² − (dxz + dyz)/2 − dz² is 0.00, with z along the axis of Vzz; Au2's d orbitals hold 9.77 electrons, and dxy + dx²−y² − (dxz + dyz)/2 − dz² is 0.00, with z along the axis of Vzz. These counts move charge from anions to cations, so they compare only between sites with like neighbours, and to about 0.03 electron. A positive imbalance makes Vzz more positive, but uneven p orbitals, which aren't counted, often outweigh it.", "The gradient at Au1 and Au2 is less sure than the known error says. Those of linear gold(I) were 11 to 38% too small, and those of square-planar gold(III) up to 1.9 mm/s off, most of all where the measured one is near zero.", "At Mg and Al, a coarser mesh of k-points may change the gradient by up to a quarter, or by 0.04 × 10²¹ V/m² where it is small.", "Where the asymmetry is near 1, Vzz's sign and axis say little."]}, "run_times": {"this_property": ["r²SCAN single point with electric field gradients (18 atoms, 648 k-points): 2.3 min on 4 vCPUs (Intel Xeon).", "r²SCAN single point with electric field gradients on a coarser k-mesh as a check (18 atoms, 300 k-points): 46 s on 4 vCPUs (Intel Xeon).", "r²SCAN single point (18 atoms, 300 k-points): 29 s on 16 vCPUs (Intel Xeon).", "Together these used 20 vCPU-minutes."]}}